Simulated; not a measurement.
{"compound": "Ga(tBu-dad)I2", "formula": "C10H20GaI2N2", "g_per_mol": 491.8, "ligands_with_charges_guessed_from_their_bond_lengths": {"tBu-dad": "CC(C)(C)N=CC=NC(C)(C)C, bound by 2 N", "I": "[I-], bound by 1 I"}, "crystal": "The start is a measured structure (at 150 K, Baker et al., 2002, doi:10.1039/b206605j; COD 7702854). As it's used here, it's in P2_1 and is made of molecules, with 2 C10H20GaI2N2 in a primitive cell.", "method": "Plane-wave PAW DFT in VASP 6.6.1, at 520 eV, without spin–orbit coupling. rev-vdW-DF2 relaxed the crystal, with its cell and in its starting symmetry unless a mode at Γ proved clearly unstable, and the free molecule. r²SCAN-D4, r²SCAN+rVV10 and, in all but the dearest crystals, PBE0-D4 are single points on those structures. The compound is taken to stay this crystal and to evaporate whole: melting, other crystal forms, the loss of a ligand and decomposition weren't calculated, so a value doesn't show that it can be sublimed. Each molecule is in a cube that keeps it over 9 Å from its images, with a dipole correction. The crystal's k-mesh is 2×2×2 for its energies, in a primitive cell of 7.7×10.7×10.4 Å. PBE0's exact exchange is cut off at 7 Å in both phases. No larger or smaller molecule was tried in the vapour. Its vibrations weren't calculated, so it has no vapour pressure, and the crystal's stability is untested.", "known_errors": ["In a check against measurements, rev-vdW-DF2 met our marks for enthalpies and temperatures, but missed our mark for changes between like compounds. They're mostly halides, carbonyls, cyclopentadienyls and β-diketonates, with no amide or alkoxide. Some vibrations, single points and gases' shapes were redone after its first scores.", "On 69 measured crystals the enthalpy's mean error was 13% in rev-vdW-DF2, 13% in r²SCAN-D4, 19% in r²SCAN+rVV10 and 11% in PBE0-D4, with biases of +8%, +3%, +17% and +3%. Part of that is the measurements', as two of one compound differ by 13% on average, in the 39 that have several. In rev-vdW-DF2 the change between 92 like pairs was off by 14 kJ/mol (81% of its mean size), with the right sign in 40 of the 53 changes of 10 kJ/mol or more.", "On 29, the kelvins at which a measured pressure is reached were off by 8%, 12%, 8% and 12%, in that order of methods, and the pressures by a mean 1.0, 1.6, 1.0 and 1.7 powers of ten. For the 16 metal-organics, hypothetical packings included, log10 of the calculated pressure over the measured one averaged +1.2, +1.9, +0.1 and +2.4, and 9 M(acac)3's entropies of sublimation were 12 to 20% too high, which r²SCAN+rVV10's high enthalpies offset.", "Hypothetical packings were off by 24% in 25 enthalpies and 15% in 6 temperatures, in rev-vdW-DF2. The worst temperature, ZrBr4's, was off by -44%.", "A second DFT program, our DFT code, repeated 44 early crystals' static energies on the same structures. It differed by a mean 1.5% in r²SCAN+rVV10, but was always lower in rev-vdW-DF2: by 4 to 7% for compounds with carbon, and by up to 18% for halides.", "In small crystals, 680 eV (six tested) or finer grids (five) moved the static energies by 0.6% at most. Another 3 Å on the least vacuum and the mesh's least repeat (eleven) moved them by up to 0.3%, or 2% in SbI3. A larger cell for the vibrations moved six crystals' entropies by up to 1.6%, and their lowest optical modes by up to 7%, but in 39 whose first cell had forces of over 0.04 eV/Å it moved the entropy by up to 6%, and in 17 of those a low mode by 10 to 58%. ", "For a random 30 early molecules of over 35 atoms, a longer search of the gas's shapes, from another seed, gained at most 0.6 kJ/mol (0.3% of the static energy). "], "spin": {"net_unpaired_electrons": "1", "about": "No other spin of the crystal's own molecule was calculated."}, "sublimation": [{"change": "Ga(tBu-dad)I2, crystal → Ga(tBu-dad)I2, gas", "static_energy_kJ_per_mol": {"rev-vdW-DF2": 108.2, "r²SCAN-D4": 94.7, "r²SCAN+rVV10": 106.6, "PBE0-D4": 104.0, "range": "13.5 kJ/mol, 13% of their mean size"}, "enthalpy_at_298_K_kJ_per_mol_guessed_as_2RT_less": {"rev-vdW-DF2": 103.2, "r²SCAN-D4": 89.8, "r²SCAN+rVV10": 101.7, "PBE0-D4": 99.0, "range": "13.4 kJ/mol, 14% of their mean size"}}], "parts_of_the_first_static_energy_kJ_per_mol": {"parting_the_rigid_molecules_in_rev-vdW-DF2": 110.1, "their_relaxing_in_the_gas_in_rev-vdW-DF2": -1.9, "the_D4_term_of_r²SCAN-D4": 60.4, "the_D4_term_of_PBE0-D4": 102.5}, "in_rev-vdW-DF2": {"mean_bonds_Å": {"measured": {"Ga–I": 2.531, "Ga–N": 1.93}, "relaxed_crystal": {"Ga–I": 2.556, "Ga–N": 1.947}, "gas": {"Ga–I": 2.543, "Ga–N": 1.963}}, "crystal": {"density_g_per_cm3": 2.012, "short_contacts_between_molecules_Å": {"I···H": 3.14, "H···H": 2.34, "C···C": 3.61}, "space_group": "P2_1", "hall_symbol": "P 2yb", "cell_Å_and_degrees": [7.659, 10.707, 10.415, 90.0, 108.062, 90.0], "fractional_sites": "I 0.1938 0.5532 0.2180; I 0.1930 0.9482 0.2178; Ga 0.3615 0.7508 0.1842; N 0.6239 0.7506 0.2789; N 0.4252 0.7506 0.0171; C 0.7131 0.7500 0.1866; C 0.6088 0.7499 0.0489; C 0.5875 0.7503 0.5049; C 0.8461 0.8681 0.4607; C 0.8457 0.6324 0.4602; C 0.1050 0.7525 0.8743; C 0.3449 0.8641 0.8003; C 0.3392 0.6283 0.8061; C 0.7261 0.7503 0.4257; C 0.3049 0.7488 0.8747; H 0.8631 0.7496 0.2163; H 0.6770 0.7491 0.9709; H 0.6611 0.7502 0.6141; H 0.4997 0.6664 0.4820; H 0.4997 0.8341 0.4821; H 0.9468 0.8718 0.4049; H 0.9218 0.8696 0.5695; H 0.7600 0.9526 0.4371; H 0.9473 0.6292 0.4050; H 0.9205 0.6301 0.5691; H 0.7596 0.5480 0.4353; H 0.0127 0.7510 0.7695; H 0.0763 0.8382 0.9227; H 0.0721 0.6707 0.9269; H 0.3191 0.9508 0.8487; H 0.2546 0.8633 0.6948; H 0.4879 0.8656 0.7987; H 0.3092 0.5453 0.8586; H 0.2491 0.6262 0.7006; H 0.4822 0.6217 0.8050"}, "gas": {"Ga(tBu-dad)I2": {"search": "The learned potential OrbMol-v2 relaxed 24 shaken starts, with any groups turned, and no other isomer tried. DFT relaxed the shape that it has in the crystal's start, and the potential's lowest. They ended within 0.3 kJ/mol.", "ligand_atoms_at_bonding_distance": "Ga has 2 I and 2 N", "dipole_D_in_r²SCAN": 5.2, "structure_Å": "I -1.882 -0.067 -1.537; I 1.821 1.686 -0.194; Ga 0.043 -0.094 0.134; N -0.589 -0.234 1.987; N 0.779 -1.896 0.385; C -0.250 -1.441 2.458; C 0.467 -2.312 1.618; C -0.771 0.931 4.161; C -2.827 0.091 2.948; C -1.517 2.028 2.041; C 1.795 -1.994 -1.838; C 2.751 -3.348 0.035; C 0.495 -3.944 -0.943; C -1.421 0.696 2.788; C 1.455 -2.798 -0.580; H -0.524 -1.753 3.468; H 0.753 -3.305 1.972; H -0.725 0.010 4.761; H -1.360 1.667 4.729; H 0.251 1.320 4.040; H -3.283 -0.082 1.961; H -3.472 0.777 3.517; H -2.790 -0.869 3.486; H -1.970 1.893 1.046; H -2.149 2.727 2.608; H -0.523 2.484 1.915; H 2.278 -2.650 -2.578; H 2.483 -1.168 -1.607; H 0.886 -1.577 -2.300; H 2.557 -3.977 0.917; H 3.414 -2.522 0.335; H 3.279 -3.968 -0.705; H -0.434 -3.542 -1.376; H 0.965 -4.613 -1.680; H 0.234 -4.542 -0.056"}}}, "run_times": ["r²SCAN single point on a molecule, to choose its spin, in VASP (35 atoms): 113 s on 16 vCPUs (AMD EPYC).", "rev-vdW-DF2 relaxation of a crystal and its cell in VASP (70 atoms): 860 s on 16 vCPUs (AMD EPYC).", "single points on a crystal, up to r²SCAN+rVV10, in VASP (70 atoms): 651 s on 16 vCPUs (AMD EPYC).", "single points on a crystal, up to PBE0, in VASP (70 atoms): 3,055 s on 16 vCPUs (AMD EPYC).", "rev-vdW-DF2 single point on a molecule in its crystal's shape, in VASP (35 atoms): 2,581 s on 16 vCPUs (AMD EPYC).", "a search of a molecule's shapes, with the learned potential OrbMol-v2 (35 atoms): 57 s on 8 vCPUs (AMD EPYC).", "rev-vdW-DF2 relaxation of a molecule in VASP, 2 runs (35 atoms): 279 to 515 s each on 16 vCPUs (AMD EPYC).", "single points on a molecule, up to r²SCAN+rVV10, in VASP (35 atoms): 1,531 s on 16 vCPUs (AMD EPYC).", "single points on a molecule, up to PBE0, in VASP (35 atoms): 2,407 s on 16 vCPUs (AMD EPYC)."]}